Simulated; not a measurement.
{"formula": "Cu2NiO4", "space_group": "I4_1/a", "property": "band gap and magnetic moments under pressure", "method": {"name": "r²SCAN+U (U = 2.4 eV on Ni), from cells of slightly less and more volume with the shape and atoms relaxed, at 0 K", "program": "dft", "known_error": "In our tests of r²SCAN on nine mostly stiff crystals without moments, the gap's dE/d ln V was on average 1.0 eV from the measured one and its dE/dP 7 meV per GPa, though a soft crystal's error per GPa can be many times that, and those tests say nothing of a magnet's slopes."}, "notes": ["The remaining notes are on the crystal's structure and ground state.", "r²SCAN binds monovalent Cu in oxides too weakly against divalent Cu and the metal, by about 0.1 eV for each Cu atom in our test against measurement. So it makes Cu₂O unstable against CuO and Cu, though the real one is stable.", "In our tests on oxides of divalent Mn or Ni, the gap in r²SCAN with a U was mostly too narrow, by up to 1.8 eV.", "r²SCAN+U can choose the wrong magnetic order, or give one to a crystal that really has none."], "caution": "Some of these results are doubtful; see the notes after them.", "structure": {"origin_choice": 2, "cell": {"a": 5.286, "c": 9.634}, "sites": [["Cu", "8c", 0, 0, 0], ["Ni", "4b", 0, 0.25, 0.625], ["O", "16f", 0.1758, 0.0471, 0.8383]], "relaxed_in": "r²SCAN+U (U = 2.4 eV on Ni)", "starting_structure": "a calculated one from the Materials Project"}, "values": {"gap_slope_with_pressure_meV_per_GPa": -7.4, "gap_slope_with_log_volume_eV": 1.09, "least_direct_gap_slope_with_log_volume_eV": -0.75, "log_moment_slope_with_log_volume": 0.01, "hydrostatic_bulk_modulus_GPa": 148}, "ground_state": {"method": "r²SCAN+U", "program": "dft", "energy_above_hull_meV_per_atom": 76, "band_gap_eV": 0.75, "magnetic_order": "antiferromagnetic"}, "notes_on_the_results": {"notes": ["With 2% less and more volume (steps of 0.02 in ln V), and the shape and atoms relaxed, in the same magnetic order, the pressure changes by +3.10 and −2.83 GPa, which is a bulk modulus of 148 GPa. Each 1% of volume changes a by 0.34% and c by 0.32%.", "The r²SCAN+U gap changes by −23 meV when squeezed and by +21 meV when stretched, so dE/d ln V is 1.09 eV and dE/dP is −7.4 meV per GPa.", "The least direct gap changes by +14 meV when squeezed and by −15 meV when stretched, so its dE/d ln V is −0.75 eV and its dE/dP is 5.0 meV per GPa.", "The integral of the spin density's size, which is 0.28 μB per atom, changes by −0.01% when squeezed and by +0.03% when stretched, so d ln m/d ln V is 0.01.", "A slope of under 1 eV in the volume is within the method's error, so even its sign is unsure."]}, "run_times": {"this_property": ["r²SCAN+U relaxation in a fixed cell, 5 runs (14 atoms, 300 k-points, spin-polarised): from 28 s (3 steps) to 43 s (4 steps) on 16 vCPUs (AMD EPYC), summing to 2.9 min.", "r²SCAN+U single point with band energies, 3 runs (14 atoms, 300 k-points, bands at 26 k-points, spin-polarised): 19 to 32 s each on 16 vCPUs (AMD EPYC), summing to 81 s.", "Together these used 68 vCPU-minutes."]}}